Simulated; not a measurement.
{"formula": "Pd8SiSb2", "space_group": "C2/m", "property": "relaxed structure and formation energy", "method": {"name": "r²SCAN", "program": "dft", "known_error": "On alloys and other crystals with few anions or none in our tests, it missed measured formation enthalpies by 0.05 eV per atom and volumes by 1.5% on average. Its competing phases and elements may have used any of our builds. Put on one zero, their energies agreed within 0.13 meV per atom in nine of ten, but about one magnetic run in fifty ended in another state."}, "notes": ["A learned potential took the relaxation's first steps, and DFT finished it. No distortion of lower symmetry was looked for, except any that an order of spins or orbitals brings, so the crystal may be unstable against one.", "The values with spin–orbit coupling rest on a further run, with no atom moved. All the others leave it out.", "The hull is built from a list of measured and predicted phases of these elements, in the same method. Most of those were relaxed by a learned potential and then loosely by DFT, which in a few left the potential's cell as it was.", "In our tests the cohesive energies of 22 transition metals missed by 0.4 eV per atom on average, and a compound carries its elements' errors in proportion.", "The states at the Fermi level are averaged over about 0.1 eV.", "A label such as Pd1 counts that element's sites, in the structure's order.", "The formation energy is relative to fcc Pd (ferromagnetic in r²SCAN, unlike the real metal; the moments lower that metal by about 10 meV per Pd atom), diamond Si and rhombohedral Sb.", "Our list of phases has no other structure of this formula, so none was compared."], "structure": {"cell": {"a": 14.626, "b": 4.33, "c": 5.986, "beta": 110.68}, "sites": [["Pd", "4i", 0.0976, 0, 0.4165], ["Pd", "4i", 0.1532, 0, 0.9394], ["Pd", "4i", 0.3062, 0, 0.7382], ["Pd", "4i", 0.482, 0, 0.2093], ["Si", "2a", 0, 0, 0], ["Sb", "4i", 0.3228, 0, 0.3164]], "relaxed_in": "r²SCAN", "before_relaxation": {"source": "a calculated one from the Alexandria database", "space_group": "C2/m", "cell": {"a": 14.835, "b": 4.408, "c": 5.907, "beta": 110.02}, "sites": [["Pd", "4i", 0.1007, 0, 0.4157], ["Pd", "4i", 0.1508, 0, 0.9381], ["Pd", "4i", 0.3053, 0, 0.7423], ["Pd", "4i", 0.4841, 0, 0.2181], ["Si", "2a", 0, 0, 0], ["Sb", "4i", 0.322, 0, 0.313]]}}, "values": {"formation_energy_eV_per_atom": -0.472, "energy_above_hull_meV_per_atom": 38, "cohesive_energy_eV_per_atom": 4.34, "band_gap_eV": 0.0, "states_at_fermi_level_per_eV_per_atom": 0.29, "unenhanced_sommerfeld_coefficient_mJ_per_K2_per_mol_of_atoms": 0.67, "density_g_per_cm3": 10.51, "volume_Å3_per_atom": 16.12, "magnetic_order": "none", "formation_energy_with_spin_orbit_eV_per_atom": -0.465, "band_gap_with_spin_orbit_eV": 0.0, "states_at_fermi_level_with_spin_orbit_per_eV_per_atom": 0.29, "dimensions_of_bonding": 3, "is_polar": false, "nearest_neighbours_Å": {"Pd–Si": 2.39, "Pd–Sb": 2.62}, "neighbours": {"Pd1": "1 Si at 2.40 Å, 2 Sb at 2.70 Å and 6 Pd at 2.76 to 2.98 Å", "Pd2": "1 Si at 2.39 Å, 3 Sb (1 at 2.70 and 2 at 2.75 Å) and 6 Pd at 2.82 to 2.94 Å", "Pd3": "3 Sb (1 at 2.62 and 2 at 2.81 Å) and 8 Pd at 2.82 to 3.07 Å", "Pd4": "2 Si at 2.56 Å, 2 Sb at 2.62 and 3.24 Å and 7 Pd at 2.74 to 3.07 Å", "Si": "8 Pd (2 at 2.39, 2 at 2.40 and 4 at 2.56 Å) [distorted cube]", "Sb": "10 Pd (9 at 2.62 to 2.81 and 1 at 3.24 Å)"}, "lowest_mixture_of_other_formulas": [{"formula": "Pd8Sb3", "space_group": "R-3c", "share_of_atoms": 0.667, "formation_energy_eV_per_atom": -0.45, "structure_is_from": "the Materials Project"}, {"formula": "Pd3Si", "space_group": "Pnma", "share_of_atoms": 0.242, "formation_energy_eV_per_atom": -0.608, "structure_is_from": "the Materials Project"}, {"formula": "Pd2Si", "space_group": "P-62m", "share_of_atoms": 0.091, "formation_energy_eV_per_atom": -0.683, "structure_is_from": "the Materials Project"}], "energy_above_that_mixture_meV_per_atom": 38}, "notes_on_the_results": {"notes": ["No lower state came from starting with parallel spins."]}, "run_times": {"relaxation_and_ground_state": ["The learned potential PET-MAD, first guess at the structure, which DFT may not use (11 atoms): 12 s on 4 vCPUs (AMD EPYC).", "r²SCAN single point, 2 runs (11 atoms): 15 s (200 k-points, light settings) and 16 s (64 k-points, spin-polarised) on 4 vCPUs (AMD EPYC).", "r²SCAN single point, 3 runs (11 atoms): from 9 s (200 k-points, spin-polarised, light settings) to 17 s (540 k-points) on 16 vCPUs (AMD EPYC), summing to 37 s.", "r²SCAN relaxation (11 atoms, 243 k-points, 6 steps): 18 s on 16 vCPUs (AMD EPYC).", "r²SCAN single point with band energies (11 atoms, 243 k-points, bands at 372 k-points): 18 s on 16 vCPUs (Intel Xeon).", "r²SCAN single point with density of states (11 atoms, 135 k-points, 1,080-point k-mesh for the density of states): 12 s on 16 vCPUs (AMD EPYC).", "r²SCAN+SOC single point with density of states (11 atoms, 135 k-points, 1,080-point k-mesh for the density of states): 55 s on 16 vCPUs (AMD EPYC).", "Together these used 40 vCPU-minutes."]}}